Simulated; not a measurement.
{"formula": "V2RhPt5", "space_group": "Amm2", "property": "orbital make-up of the electronic states", "method": {"name": "r²SCAN, with Löwdin's projections of the states", "program": "our DFT code", "known_error": "In our tests on 61 crystals, our DFT code and VASP agreed within 0.05 eV on a centre and 1 point on a share nine times in ten, but another choice of orbitals often changes a share by 10 to 60% of itself, and typically moves a centre by 0.1 eV, or by 0.3 for an early metal's d and 0.7 for a metal's p."}, "notes": ["Our DFT code projects the states on free atoms' orbitals, made orthogonal by Löwdin's method, and our own script averages over energy, so counts and shares are approximate.", "A shell's centre is the mean energy of the middle 80% of its filled states, over all its element's atoms, and its marks are the means around their 10% and 90% points. Its count includes its share of the bonds, so a formally empty shell has one too.", "Energies are from the Fermi level, and states are counted down to −12 eV, or −17 for V 3d. A shell may have gaps between its marks, so its centre is a mean and needn't be a level. Weight in a distant band can pull a mark far out, and the centre too.", "Densities of states are of both spins, and are converged to about 5%, except beside narrow peaks and in dips. Those at the Fermi level are averaged over about 0.1 eV, so beside a steep edge they take in its tail.", "The rest of the states lies in shells that aren't named, such as most elements' outer s, or in no orbital, as between the atoms. Most metals' empty p shells aren't projected on, so their neighbours' counts and shares take in part of that weight.", "These states are calculated without spin–orbit coupling, which would split Pt 5d.", "The remaining notes are on the crystal's structure and ground state.", "r²SCAN can give a metal moments that are too large, or that the real one lacks, and can choose the wrong order."], "caution": "The crystal's structure or ground state is in some doubt; see the notes after the results.", "values": {"filled_shells": {"V 3d": {"electrons_per_atom": 3.7, "centre_eV": -2.46, "lower_mark_eV": -5.8, "upper_mark_eV": -0.4}, "Rh 4d": {"electrons_per_atom": 8.3, "centre_eV": -2.95, "lower_mark_eV": -5.7, "upper_mark_eV": -0.8}, "Pt 5d": {"electrons_per_atom": 8.9, "centre_eV": -4.01, "lower_mark_eV": -6.3, "upper_mark_eV": -1.3}}, "states_at_the_fermi_level_per_eV_per_atom": 0.93, "mean_states_per_eV_per_atom_in_ranges_from_the_fermi_level": {"−1.5 to 0 eV": 0.85, "−0.3 to 0 eV": 0.97, "0 to 0.3 eV": 0.88, "0 to 1.5 eV": 1.16}, "shares_at_the_fermi_level_percent": {"Pt 5d": 48, "V 3d": 31, "Rh 4d": 16, "the rest": 5}, "states_at_the_fermi_level_per_eV_per_atom_of_its_element": {"V 3d": 1.15, "Rh 4d": 1.19, "Pt 5d": 0.72}}, "structure": {"cell": {"a": 4.445, "b": 5.47, "c": 9.544}, "sites": [["V", "2a", 0, 0, 0], ["V", "2b", 0.5, 0, 0.3375], ["Rh", "2a", 0, 0, 0.4991], ["Pt", "2b", 0.5, 0, 0.8382], ["Pt", "4d", 0, 0.2453, 0.2518], ["Pt", "4e", 0.5, 0.2493, 0.0832]], "relaxed_in": "r²SCAN", "starting_structure": "a calculated one from the Open Quantum Materials Database"}, "ground_state": {"method": "r²SCAN", "program": "our DFT code", "energy_above_hull_meV_per_atom": 22, "magnetic_order": "ferromagnetic", "kind_of_order_is_decided_in_this_method": false}, "notes_on_the_results": {"notes": ["Within 1.5 eV of the Fermi level the density of states, per eV and atom and averaged over about 0.1 eV, is highest (1.49) at +1.00 eV. Within 1.5 eV of the Fermi level it is lowest (0.68) at −0.85 eV.", "The remaining notes are on the crystal's structure and ground state.", "The magnetic order is undecided, since the lowest states are too close to rank with confidence."]}, "run_times": {"this_property": ["Our DFT code, r²SCAN single point with density of states (8 atoms, 8×8×8 k-mesh, 2,940-point k-mesh for the density of states, spin-polarised): 2.1 min on 16 vCPUs (AMD EPYC)."]}}